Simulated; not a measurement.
{"formula": "BiFeO4", "space_group": "I4_1md", "property": "surface energy and work function", "of": {"face": "(1 0 0)", "termination": "O, with BiFeO2 at 1.31 Å beneath it as cut"}, "method": {"name": "r²SCAN on a slab", "program": "dft", "known_error": "In our r²SCAN tests on four faces of Fe and Ni, work functions were 0.25 to 1.0 eV too low, and Fe's mean surface energy matched measurement; other magnets' are untested."}, "notes": ["The slab was started in the crystal's magnetic order, and no other was tried at the face.", "The surface stress is rough: in our test on one face of a metal, it went from 0.8 to 1.9 N/m with the mesh and the thickness.", "The moments are sizes, for each element's outermost atoms, however deep those lie. Each is within a sphere whose radius is about 0.4 of its atom's shortest bond, so a change in that bond at the face changes the value by that alone.", "The cut breaks 4.7 Bi–O (2.10 Å) and 4.7 Fe–O (2.04 Å) bonds per nm², for the two new faces together.", "The slab's atoms weren't shaken in DFT, so any distortion that orders the orbitals at the face may have been missed. In our tests with a U on six faces whose ions have a choice of orbitals, shaking lowered two surface energies, by 12 and 23%.", "The slab is bare and stoichiometric. A learned potential (PET-OMat) chose its cut and starting positions, from which r²SCAN relaxed it. A reconstruction may have been missed, and no other thickness was tried.", "The values leave out spin–orbit coupling.", "The remaining notes are on the crystal's structure and ground state.", "Without a U, r²SCAN can turn an insulating oxide or halide with moments into a metal.", "r²SCAN can give a metal moments that are too large, or that the real one lacks, and can choose the wrong order."], "caution": "Some of these results are doubtful; see the notes after them.", "structure": {"cell": {"a": 6.753, "c": 6.366}, "sites": [["Bi", "4a", 0, 0, 0], ["Fe", "4a", 0, 0, 0.4834], ["O", "8b", 0, 0.3015, 0.5032], ["O", "8b", 0, 0.311, 0.9841]], "relaxed_in": "r²SCAN", "starting_structure": "a calculated one from the Open Quantum Materials Database", "slab": {"atoms": 48, "thickness_A": 13.5, "surface_cell": {"a": 6.37, "b": 6.75, "gamma": 90.0}}}, "values": {"surface_energy_J_per_m2": 0.58, "work_function_eV": 6.44, "tensile_surface_stress_averaged_over_directions_N_per_m": 1.2, "outer_atoms_move_out_from_slab_middle_A": {"O": -0.1}, "moment_within_spheres_of_topmost_atoms_μB": {"Fe": 2.81}, "their_moment_within_spheres_in_the_crystal_μB": {"Fe": 3.85}}, "ground_state": {"method": "r²SCAN", "program": "dft", "energy_above_hull_meV_per_atom": 78, "magnetic_order": "antiferromagnetic"}, "notes_on_the_results": {"notes": ["In r²SCAN+U (U = 2.5 eV on Fe) the crystal has a gap of 0.21 eV. Here it's relaxed and cut without the U, which our slabs keep only for closed shells, or for magnets with a clear gap. The slab's d or f electrons may still have settled in other orbitals than the crystal's, which isn't checked directly.", "The remaining notes are on the crystal's structure and ground state.", "Spin–orbit coupling takes the ground state's density of states at the Fermi level from 0.04 to 0.02 per eV per atom."]}, "run_times": {"this_property": ["The learned potential PET-OMat, first guess at the structure, which DFT may not use (12 atoms): 6 s on 4 vCPUs (AMD EPYC).", "The learned potential PET-OMat, screening and relaxations of candidate slabs, 3 runs (at most 96 atoms): from 53 s (1 face) to 4.3 min (13 faces) on 16 vCPUs (Intel Xeon), summing to 6.8 min.", "r²SCAN relaxation in a fixed cell, 5 runs (spin-polarised, cell with vacuum): from 2.8 min (48 atoms, 36 k-points, 11 steps) to 15 min (72 atoms, 28 k-points, 15 steps) on 16 vCPUs (Intel Xeon), summing to 34 min.", "r²SCAN single point, 10 runs (spin-polarised): from 53 s (12 atoms, 1,400 k-points) to 6.4 min (72 atoms, 50 k-points, cell with vacuum) on 16 vCPUs (Intel Xeon), summing to 30 min.", "r²SCAN single point with band energies (72 atoms, 50 k-points, bands at 22 k-points, spin-polarised, cell with vacuum): 9.5 min on 16 vCPUs (Intel Xeon).", "Together these used 21 vCPU-hours.", "These runs were for 5 cuts of its faces together."]}}